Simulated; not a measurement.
{"formula": "Mg3[BPO4(OH)3]2·6H2O", "space_group": "P-1", "property": "band gap under pressure", "method": {"name": "r²SCAN+rVV10, from cells of slightly less and more volume with the shape and atoms relaxed, at 0 K", "program": "dft", "known_error": "In our tests of r²SCAN on nine mostly stiff crystals without moments, the gap's dE/d ln V was on average 1.0 eV from the measured one and its dE/dP 7 meV per GPa, though a soft crystal's error per GPa can be many times that."}, "notes": ["Its molecules, chains or layers are only weakly bound to one another, so the modulus, and any slope per GPa, is rough.", "The remaining notes are on the crystal's structure and ground state.", "The gap in r²SCAN+rVV10 is typically 20 to 30% too narrow, by our tests."], "structure": {"cell": {"a": 6.25, "b": 6.286, "c": 9.689, "alpha": 83.33, "beta": 83.95, "gamma": 73.34}, "sites": [["Mg", "1a", 0, 0, 0], ["Mg", "2i", 0.3196, 0.3357, 0.3336], ["H", "2i", 0.1368, 0.3416, 0.8465], ["H", "2i", 0.1468, 0.1548, 0.5682], ["H", "2i", 0.158, 0.3869, 0.5998], ["H", "2i", 0.2962, 0.6878, 0.1228], ["H", "2i", 0.3156, 0.6751, 0.4642], ["H", "2i", 0.3464, 0.1352, 0.8546], ["H", "2i", 0.3224, 0.3378, 0.0502], ["H", "2i", 0.4435, 0.6669, 0.8967], ["H", "2i", 0.5161, 0.9065, 0.3655], ["B", "2i", 0.236, 0.8739, 0.2873], ["P", "2i", 0.1367, 0.7551, 0.7218], ["O", "2i", 0.0114, 0.0132, 0.3391], ["O", "2i", 0.0131, 0.5788, 0.7115], ["O", "2i", 0.1716, 0.7678, 0.8741], ["O", "2i", 0.2146, 0.216, 0.9099], ["O", "2i", 0.2298, 0.8441, 0.1405], ["O", "2i", 0.2382, 0.26, 0.5448], ["O", "2i", 0.2806, 0.6612, 0.3692], ["O", "2i", 0.3551, 0.7116, 0.631], ["O", "2i", 0.4025, -0.0058, 0.3035], ["O", "2i", 0.3914, 0.3947, 0.1187]], "relaxed_in": "r²SCAN+rVV10", "starting_structure": "a measured one from the Crystallography Open Database"}, "values": {"gap_slope_with_pressure_meV_per_GPa": 117, "gap_slope_with_log_volume_eV": -6.57, "least_direct_gap_slope_with_log_volume_eV": -7.39, "hydrostatic_bulk_modulus_GPa": 56.2}, "ground_state": {"method": "r²SCAN+rVV10", "program": "dft", "energy_above_hull_meV_per_atom": 0, "band_gap_eV": 5.86, "magnetic_order": "none"}, "notes_on_the_results": {"notes": ["With 2% less and more volume (steps of 0.02 in ln V), and the shape and atoms relaxed, the pressure changes by +1.18 and −1.06 GPa, which is a bulk modulus of 56.2 GPa. Each 1% of volume changes a by 0.31%, b by 0.31% and c by 0.34%, and the angles too.", "The r²SCAN+rVV10 gap changes by +131 meV when squeezed and by −132 meV when stretched, so dE/d ln V is −6.57 eV and dE/dP is 116.9 meV per GPa.", "The least direct gap changes by +147 meV when squeezed and by −148 meV when stretched, so its dE/d ln V is −7.39 eV and its dE/dP is 131.6 meV per GPa."]}, "run_times": {"this_property": ["r²SCAN+rVV10 relaxation in a fixed cell, 9 runs (45 atoms, 108 k-points): from 20 s (1 step) to 56 s (6 steps) on 16 vCPUs (AMD EPYC), summing to 6.2 min.", "r²SCAN+rVV10 single point with band energies, 3 runs (45 atoms, 32 k-points, bands at 62 k-points): 12 to 22 s each on 16 vCPUs (AMD EPYC), summing to 50 s.", "Together these used 1.9 vCPU-hours."]}}